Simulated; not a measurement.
{"formula": "NaLa2TaO6", "space_group": "P2_1/c", "property": "dielectric response", "method": {"name": "r²SCAN perturbation theory, at 0 K", "program": "dft", "known_error": "In our tests against measurements, in r²SCAN, electronic permittivities under 5, in transition metals' compounds, were typically 10% off (4 crystals), and static ones from 20 to 40 were 16% off (20, mostly measured at room temperature)."}, "notes": ["The indices and the reflectance, at normal incidence, hold well below the gap and above the vibrations, and the polarisability is by Clausius and Mossotti's relation. A single permittivity is a mean over directions, and the single index and the reflectance follow from the mean electronic permittivity. The principal indices are listed lowest first, and the birefringence is their spread.", "Tensors have x along a and y in the plane of a and b, and a Born tensor is that of the atom at its site's listed position, with a row for each direction of the field. An element's sites are numbered in the structure's order.", "The listed frequencies are harmonic, at Γ and transverse, with each degenerate set given once. Stability away from Γ wasn't calculated.", "The values leave out spin–orbit coupling.", "The remaining notes are on the crystal's structure and ground state.", "In a wide-gap oxide of Ti, V, Nb, Ta, Mo or W, the gap in r²SCAN is typically 0 to 15% below the measured edge of absorption, by our tests."], "structure": {"cell": {"a": 5.692, "b": 5.975, "c": 9.882, "beta": 124.32}, "sites": [["Na", "2a", 0, 0, 0], ["La", "4e", 0.2293, 0.0587, 0.7456], ["Ta", "2d", 0.5, 0, 0.5], ["O", "4e", 0.1634, 0.1753, 0.4489], ["O", "4e", 0.2615, 0.7226, 0.4304], ["O", "4e", 0.3884, 0.0521, 0.2718]], "relaxed_in": "r²SCAN", "starting_structure": "a calculated one from the Materials Project"}, "values": {"static_permittivity": 26.4, "electronic_permittivity": 4.2, "ionic_permittivity": 22.2, "refractive_index": 2.05, "principal_refractive_indices": [2.014, 2.055, 2.076], "birefringence": 0.063, "reflectance_below_the_gap": 0.118, "electronic_polarisability_Å3_per_formula_unit": 17.1, "static_permittivity_tensor": [[28.2, 0, -1.5], [0, 23.2, 0], [-1.5, 0, 27.8]], "electronic_permittivity_tensor": [[4.27, 0, 0.09], [0, 4.22, 0], [0.09, 0, 4.09]], "born_charges_e": [{"site": "Na", "mean": 1.16, "tensor": [[1.14, 0.06, -0.07], [-0.02, 1.2, 0.04], [0.04, 0.05, 1.16]]}, {"site": "La", "mean": 4.18, "tensor": [[4.37, 0.3, 0.31], [0.13, 4.31, 0.03], [-0.13, 0.43, 3.85]]}, {"site": "Ta", "mean": 5.96, "tensor": [[6.14, 0.05, -0.41], [0.86, 5.81, -0.29], [0.83, 0.22, 5.95]]}, {"site": "O1", "mean": -2.53, "tensor": [[-3.15, 0.23, -0.41], [0.2, -2.15, 0.23], [-0.5, 0.09, -2.29]]}, {"site": "O2", "mean": -2.59, "tensor": [[-2.13, -0.28, -0.44], [-0.32, -3.39, -0.8], [-0.49, -0.85, -2.27]]}, {"site": "O3", "mean": -2.62, "tensor": [[-2.73, 0.44, 0.77], [0.39, -2.28, 0.47], [0.69, 0.46, -2.85]]}], "infrared_active_frequencies_cm-1": [63, 84, 88, 112, 130, 140, 142, 145, 154, 197, 213, 215, 234, 241, 252, 256, 258, 271, 280, 283, 298, 321, 322, 336, 367, 434, 442, 496, 503, 516, 528, 540, 577], "permittivity_that_each_adds": [0.14, 0.13, 0.0, 5.56, 0.02, 1.92, 0.46, 2.13, 2.09, 1.05, 0.01, 0.0, 1.45, 0.58, 0.04, 0.6, 0.07, 1.11, 0.11, 0.25, 0.15, 1.36, 0.3, 1.2, 0.6, 0.02, 0.04, 0.28, 0.23, 0.09, 0.02, 0.2, 0.02], "other_optical_frequencies_cm-1": [95, 97, 111, 114, 130, 153, 181, 202, 230, 241, 267, 289, 376, 401, 412, 428, 430, 484, 525, 551, 567, 593, 733, 737], "highest_polar_longitudinal_frequency_cm-1": 656}, "ground_state": {"method": "r²SCAN", "program": "dft", "energy_above_hull_meV_per_atom": 0, "magnetic_order": "none"}, "notes_on_the_results": {"notes": ["Of the 22.2 that the ions add to the mean permittivity, 5.56 comes from the vibration at 112 cm⁻¹ (kinetic energy 45% O, 40% La and 13% Ta), 2.13 from that at 145 cm⁻¹ (40% La, 28% O and 24% Ta) and 2.09 from that at 154 cm⁻¹ (50% La, 28% O and 18% Ta). The lowest vibration that adds 0.1 or more is at 63 cm⁻¹ (45% La, 41% Ta and 14% O), and adds 0.14. The polar vibrations' mean frequency, weighted by what each adds and taken over inverse squares, is 154 cm⁻¹.", "The lowest optical vibration's kinetic energy is 45% La, 41% Ta and 14% O, and the highest one's 100% O.", "The structure's symmetry forbids piezoelectricity."]}, "run_times": {"this_property": ["r²SCAN DFPT Γ-point phonons, permittivity and Born charges with their ground state (20 atoms, 36 k-points, further k-points of its own for the field's response): 45 s on 16 vCPUs (AMD EPYC)."]}}